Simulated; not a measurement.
{"formula": "CaAgBi", "space_group": "P6_3mc", "property": "point defect", "of": {"defect": "interstitial Ca"}, "method": {"name": "r²SCAN+rVV10 supercell at one k-point, searched from several starting structures in PBEsol, corrected for its size, and set against HSE06's band edges", "program": "VASP 6.6.1, with our DFT code for the band edges and the permittivity, and pydefect 0.10.1 for the correction", "known_error": "This sort of defect wasn't checked systematically, but donors' levels deeper than 0.1 eV were 0.4 eV from measured ones on average, and anion vacancies' 0.6 eV; formation energies were 0.5 eV off for Schottky and Frenkel pairs, nearly all in halides, and a like calculation of neutral oxygen vacancies was 0.8 eV off; those tests had no host whose gap r²SCAN closes."}, "notes": ["Only its likeliest places were calculated, so a lower one may have been missed. Only the nearest neighbours are listed, so longer bonds may be left out."], "caution": "Some of these results are doubtful; see the notes after them.", "values": {"stable_charges": null, "transition_levels": null, "formation_energy_with_fermi_level_at_valence_band_top_eV": null, "formation_energy_with_fermi_level_in_mid_gap_eV": null}, "structure": {"cell": {"a": 4.826, "c": 7.761}, "sites": [["Ca", "2a", 0, 0, 0], ["Ag", "2b", "1/3", "2/3", 0.1828], ["Bi", "2b", "1/3", "2/3", 0.7842]], "relaxed_in": "r²SCAN+rVV10", "starting_structure": "a calculated one from the Materials Project"}, "ground_state": {"method": "r²SCAN+rVV10", "program": "our DFT code", "energy_above_hull_meV_per_atom": 0, "magnetic_order": "none"}, "notes_on_the_results": {"notes": ["Charges from +2 to 0 were calculated, in a supercell of 48 atoms whose images lie 9.7 Å apart. There, at one mean-value k-point, away from Γ, VASP relaxed six defect structures with PBEsol, and then, with r²SCAN+rVV10, the best at each charge that the defect held. A relaxation stops, often at its first step in the second functional, once it is predicted to gain under 4 meV more in the first or 8 meV in the second, and that gain is counted. One that runs out of steps may have up to 50 meV left. The size correction (after Kumagai and Oba) uses a static permittivity of 27 to 34 by axis, from our DFT code's perturbation theory with r²SCAN. That functional gives this crystal a direct gap of only 0.12 eV, so the permittivity is a rough one, from a coarse k-mesh that avoids the points of high symmetry.", "The band edges are HSE06's, by our DFT code, 0.1 eV apart. Aligned by the mean electrostatic potential, HSE06's valence-band top lies 0.10 eV below r²SCAN+rVV10's, and its conduction-band bottom 0.06 eV below r²SCAN+rVV10's, whose gap is 0.09 eV with the supercell's settings. Spin–orbit coupling is left out, and may narrow that gap by up to about 1 eV. Unless it is said below, a deep level stays put while those edges move, so its depth changes by that edge's shift.", "The defect's levels aren't settled, since at a charge of 0 the whole cell rearranged. Started from the same rearrangement, the perfect supercell gains nothing that matters in PBEsol, so the rearrangement is the defect's own, and reaches too far for this cell.", "The study goes on without counting those runs of the defect, so none of the numbers below is settled. That leaves no calculated state at a charge of 0, though one there may be stable. It may lie far lower, so any formation energy below may be far too high, and any charge beyond those that were calculated is a guess. As the Fermi level rises through the gap, the defect's charge goes from +2 to +1, then 0. (+2/+1) lies 0.11 eV above the valence-band top and 0.02 eV below the conduction-band bottom. (+1/0) isn't settled: at a charge of 0, a state that holds its electron may be missing. It isn't known whether the defect can turn negative. At a charge of +1 the electron has a wide orbital made of the band's own states, so that electron's energy is counted from the conduction-band bottom, and moves with it from r²SCAN to HSE06.", "At a charge of +2, it has 4 Ag at 2.75 to 3.19 Å, 4 Bi at 2.93 to 3.06 Å and 3 Ca at 3.31 to 3.34 Å, and one Ag atom has moved 1.0 Å off its site. At a charge of +1, with one unpaired electron, it has 4 Ag at 2.76 to 3.18 Å, 4 Bi at 2.91 to 3.06 Å and 3 Ca at 3.34 Å, and one Ag atom has moved 1.0 Å off its site.", "Formation energy, not settled: 3.20 eV with the Fermi level in mid-gap (3.08 eV at the valence-band top and 3.31 eV or less at the conduction-band bottom), under the conditions of growth that favour the defect most, with a chemical potential, counted from the element at 0 K, of −1.40 eV for Ca, in equilibrium with elemental Ag and solid Ca₅Bi₄ from our own calculations. Under the conditions that favour it least, it costs 0.55 eV more.", "At a charge of 0 at least one starting structure didn't settle, or rearranged the whole cell, and is left out. That near the valence-band top, and at so high a charge, (+2/+1) may not lie in the gap at all, given the error of the correction for the cell's size.", "These further numbers aren't settled. A state at a charge of 0 isn't counted, since the whole cell rearranged. If it is counted, then by r²SCAN+rVV10's own states, at +2, +1 and 0, (+1/0) lies 0.12 eV inside the conduction band, and the uncounted state at a charge of 0 misses being stable by 0.12 eV. A carrier in a wide orbital is counted from its band edge there, and moves with it from r²SCAN to HSE06. The energy of so spread an electron depends on the cell. At its one k-point, the perfect crystal's lowest empty level lies 0.48 eV above the conduction-band bottom.", "The remaining notes are on the crystal's structure and ground state.", "In r²SCAN+rVV10, a gap as narrow as this crystal's is often half the real one, or less.", "Spin–orbit coupling takes the ground state's density of states at the Fermi level from 0.00 to 0.04 per eV per atom."]}, "run_times": {"this_property": ["Our DFT code, r²SCAN single point, 2 runs (6 atoms): 6 s (75 k-points) and 9 s (320 k-points) on 4 vCPUs (AMD EPYC).", "Our DFT code, r²SCAN single point with band energies, 6 runs (6 atoms): from 9 s (196 k-points, bands at 3 k-points) to 20 s (196 k-points, bands at 88 k-points) on 4 vCPUs (AMD EPYC), summing to 73 s.", "Our DFT code, HSE06 single point with band energies, 4 runs (6 atoms, 144 k-points): from 43 s (bands at 2 k-points) to 2.6 min (bands at 13 k-points) on 16 vCPUs (AMD EPYC), summing to 8.4 min.", "Our DFT code, r²SCAN DFPT permittivity and Born charges with their ground state (6 atoms, 75 k-points): 3.6 min on 4 vCPUs (AMD EPYC).", "Our DFT code, r²SCAN DFPT Γ-point phonons with their ground state (6 atoms, 75 k-points): 12 min on 4 vCPUs (AMD EPYC).", "pydefect, finite-size charge corrections, 6 runs: 2 to 3 s each on 4 vCPUs, summing to 16 s.", "Its runs, timed or not, include those on the perfect crystal, and any on an element, but not those behind its hull of competing phases."]}}